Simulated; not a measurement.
{"material": "FeSn₂ with Pb on 2 of 16 Sn sites", "family": "alloyed compounds of solder joints and wire bonds", "design": {"compound": "FeSn2", "pad_additive": "none", "pad_percent": 20, "solder_additive": "Pb", "solder_percent": 10}, "formula": "Fe4Sn7Pb", "started_from": "a measured structure of the plain compound (Armbrüster et al., Zeitschrift für Kristallographie - New Crystal Structures 222, 83, 2007; Crystallography Open Database 8102963)", "space_group_of_that_start": "I4/mcm", "method": "r²SCAN, at 0 K, with the cell and atoms relaxed and without spin–orbit coupling", "check_against_measurements": {"summary": "For plain compounds the change of volume passed its check against diffraction, where differences between two missed by 1.6 percentage points (root mean square, 106 crystals), or 2.1 for those of Fe and Co (19). So did an additive's effect on it in alloys without Fe or Co, missing by 0.8 in 10 series. The heat was compared with calorimetry on 52 crystals, and on 11 additions, whose effects it missed by 3.7 kJ for each mole of atoms, against a bar of 2.5, and the energy above rivals is unchecked.", "properties": {"change of volume": {"bar": "missed, with an error in an additive's effect of 1.01 percentage points in alloys with Fe or Co, the only ones that missed, against a bar of 1 and 1.7 for predicting no change", "least_change_taken_as_resolved": "2.2 percentage points"}, "heat of reaction": {"bar": "missed, with an error in a change of 11 kJ for each mole of atoms, against a bar of 8 and 27 for predicting no change", "least_change_taken_as_resolved": "11.1 kJ/mol of atoms"}}}, "warnings": "The compound is in the lowest of the ordered structures that were tried, which isn't always the one that is known, and it may form only when hot or under pressure. Most measured compounds of Cu, Ni, Fe and Co give out more heat than is calculated, so a positive heat needn't mean that one doesn't form. The rivals are the elements and a list of binary compounds, calculated in the same way, with no solid solutions or ternary compounds. Phonons aren't tested.", "volume_change_on_forming_from_the_solid_elements_percent": -12.29, "heat_of_formation_kJ_per_mole_of_atoms": 9.76, "energy_above_its_rivals_kJ_per_mole_of_atoms": 9.76, "rivals_lowest_mixture_by_shares_of_the_atoms": {"Fe": 0.333, "Sn": 0.583, "Pb": 0.083}, "largest_move_of_an_atom_on_relaxing_angstrom": 0.08, "largest_strain_of_the_cells_shape_percent": 1.5, "passes_the_test_of_stability": true, "test_of_stability": "On relaxing, no atom moves by over 0.6 Å and the cell's shape strains by at most 12%. The crystal also lies at most 5 kJ for each mole of atoms above its rivals, or, if the compound without additives already lies above its own rivals, at most 5 kJ more than that.", "volume_cubic_angstrom_per_atom": 19.819, "density_g_per_cm3": 8.808, "structure_before_relaxing": {"cell_angstrom": [[6.9781, -4.5752, 0.0], [6.9781, 4.5752, 0.0], [-5.9994, 0.0, 6.9091]], "symbols": ["Fe", "Fe", "Pb", "Pb", "Sn", "Sn", "Fe", "Fe", "Sn", "Sn", "Sn", "Sn", "Fe", "Fe", "Sn", "Sn", "Sn", "Sn", "Fe", "Fe", "Sn", "Sn", "Sn", "Sn"], "fractional_positions": [[-0.0, 0.5, 0.75], [0.25, 0.75, 0.0], [0.625, 0.625, 0.2139], [0.375, 0.375, 0.7861], [0.9639, 0.2861, 0.375], [0.0361, 0.7139, 0.625], [0.75, 0.25, 0.0], [0.0, 0.5, 0.25], [0.375, 0.375, 0.4639], [0.125, 0.125, 0.0361], [0.7139, 0.0361, 0.625], [0.7861, 0.4639, 0.875], [0.5, 0.0, 0.25], [0.75, 0.25, 0.5], [0.125, 0.125, 0.7139], [0.875, 0.875, 0.2861], [0.4639, 0.7861, 0.875], [0.5361, 0.2139, 0.125], [0.25, 0.75, 0.5], [0.5, -0.0, 0.75], [0.875, 0.875, 0.9639], [0.625, 0.625, 0.5361], [0.2139, 0.5361, 0.125], [0.2861, 0.9639, 0.375]]}, "structure_after_relaxing": {"cell_angstrom": [[7.1081, -4.7455, -0.0641], [7.1081, 4.7455, -0.0641], [-6.1746, 0.0, 7.1064]], "symbols": ["Fe", "Fe", "Pb", "Pb", "Sn", "Sn", "Fe", "Fe", "Sn", "Sn", "Sn", "Sn", "Fe", "Fe", "Sn", "Sn", "Sn", "Sn", "Fe", "Fe", "Sn", "Sn", "Sn", "Sn"], "fractional_positions": [[-0.00648, 0.50227, 0.74971], [0.24172, 0.75828, -0.0], [0.62702, 0.62702, 0.21829], [0.37298, 0.37298, 0.78171], [0.96338, 0.28634, 0.37563], [0.03662, 0.71366, 0.62437], [0.75828, 0.24172, -0.0], [0.00648, 0.49773, 0.25029], [0.37478, 0.37478, 0.45631], [0.12476, 0.12476, 0.03499], [0.71366, 0.03662, 0.62437], [0.78706, 0.46295, 0.8769], [0.49773, 0.00648, 0.25029], [0.74943, 0.25057, 0.5], [0.12241, 0.12241, 0.7128], [0.87759, 0.87759, 0.2872], [0.46295, 0.78706, 0.8769], [0.53705, 0.21294, 0.1231], [0.25057, 0.74943, 0.5], [0.50227, -0.00648, 0.74971], [0.87524, 0.87524, 0.96501], [0.62522, 0.62522, 0.54369], [0.21294, 0.53705, 0.1231], [0.28634, 0.96338, 0.37563]]}, "additives_sites": "One ordered arrangement, the lowest that the learned potential PET-MAD found on relaxing candidates. It also gave the starting volume.", "moments_from_a_parallel_start_bohr_magnetons": [2.56, 2.56, -0.06, -0.06, -0.08, -0.08, 2.56, 2.56, -0.07, -0.08, -0.08, -0.08, 2.56, 2.55, -0.08, -0.08, -0.08, -0.08, 2.55, 2.56, -0.08, -0.07, -0.08, -0.08], "unused_percentage": "Where the design's additive is \"none\", nothing is added, and the percentage beside it has no effect.", "run_times": ["search of arrangements with the learned potential PET-MAD (24 atoms): 46 s on 16 vCPUs (AMD EPYC).", "r²SCAN relaxation of the cell, 2 runs (24 atoms): 577 to 974 s each on 16 vCPUs (AMD EPYC, Intel Xeon).", "r²SCAN relaxation of the cell, 2 runs (24 atoms): 516 to 568 s each on 60 vCPUs (Intel Xeon)."]}